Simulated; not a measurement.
{"formula": "C15H10N2O2S", "space_group": "Cc", "property": "effective masses", "method": {"name": "r²SCAN+rVV10 without spin–orbit coupling or phonons, as the bare bands' conductivity masses, averaged over each edge's carriers at 300 K", "program": "The DFT code and BoltzTraP2 26.3.1"}, "notes": ["A carrier's mass is the harmonic mean over directions.", "The distance to the next band is the least at one k-point, among the states within 0.1 eV of the edge.", "A density-of-states mass gives the effective density of states at 300 K, and can lie under the conductivity mass where a band isn't parabolic.", "Values are capped at 50 mₑ. A heavier mass is only rough, and the interpolation's noise can make it far too light.", "Coordinates of k are in the reciprocal axes of the conventional cell.", "The remaining notes are on the crystal's structure and ground state.", "In a crystal of molecules, the gap in r²SCAN+rVV10 was typically 35 to 45% narrower than by G₀W₀ in our tests."], "values": {"electron_mass_mₑ": 23, "electron_masses_by_direction_mₑ": {"at 15° from the normal to the ab plane": 16, "along b": 22, "at 15° from a": 43}, "electron_density_of_states_mass_mₑ": 14, "effective_density_of_conduction_states_at_300_K_per_cm3": 1.3e+21, "conduction_bottom_at": "near k = (0.22, 0, −0.25)", "distance_to_the_next_conduction_band_eV": 0.0, "hole_mass_mₑ": 24, "hole_masses_by_direction_mₑ": {"at 6° from the normal to the ab plane": 14, "along b": 27, "at 6° from a": "over 50"}, "hole_density_of_states_mass_mₑ": 11, "effective_density_of_valence_states_at_300_K_per_cm3": 9.2e+20, "valence_top_at": "zone-boundary point k = (0, 1, 0)", "distance_to_the_next_valence_band_eV": 0.0}, "structure": {"cell": {"a": 10.568, "b": 15.269, "c": 8.41, "beta": 109.67}, "sites": [["C", "4a", 0, -0.0027, 0], ["C", "4a", 0.016, 0.2913, 0.3681], ["C", "4a", 0.0451, 0.2818, 0.5413], ["C", "4a", 0.1817, 0.4092, 0.0791], ["C", "4a", 0.1938, 0.4998, 0.5971], ["C", "4a", 0.2074, 0.0797, 0.6001], ["C", "4a", 0.2707, 0.3535, 0.194], ["C", "4a", 0.2957, 0.4619, 0.7307], ["C", "4a", 0.3194, 0.1215, 0.8604], ["C", "4a", 0.3509, 0.1318, 0.0343], ["C", "4a", 0.3715, 0.3918, 0.3275], ["C", "4a", 0.3836, 0.482, 0.345], ["C", "4a", 0.403, 0.1601, 0.7792], ["C", "4a", 0.4636, 0.1802, 0.1231], ["C", "4a", 0.4786, 0.3513, 0.4684], ["H", "4a", 0.0777, 0.2609, 0.3038], ["H", "4a", 0.1014, 0.3817, 0.9744], ["H", "4a", 0.131, 0.0239, 0.3671], ["H", "4a", 0.1322, 0.2441, 0.6138], ["H", "4a", 0.1226, 0.458, 0.5056], ["H", "4a", 0.2609, 0.2831, 0.1798], ["H", "4a", 0.2861, 0.1035, 0.0968], ["H", "4a", 0.3052, 0.3913, 0.7448], ["H", "4a", 0.4721, 0.461, 0.0948], ["H", "4a", 0.4868, 0.191, 0.2571], ["O", "4a", 0.0464, 0.0838, 0.0736], ["O", "4a", 0.5099, 0.2754, 0.498], ["N", "4a", 0.1057, 0.0475, 0.4661], ["N", "4a", 0.21, 0.0757, 0.756], ["S", "4a", 0.3381, 0.1373, 0.5633]], "relaxed_in": "r²SCAN+rVV10", "starting_structure": "a measured one from the Crystallography Open Database"}, "ground_state": {"method": "r²SCAN+rVV10", "program": "dft", "energy_above_hull_meV_per_atom": 220, "magnetic_order": "none"}, "notes_on_the_results": {"notes": ["The conduction band comes within 0.02 eV of its bottom at Γ too.", "Holes, whose edge lies at the zone-boundary point k = (0, 1, 0): 14.5 mₑ at 6° from the normal to the ab plane, 26.7 along b and 62 at 6° from a, with a harmonic mean of 24.5. Their density-of-states mass, with all bands and valleys, is 11.0 mₑ. At the edge's own wavevector, the next band lies 0.14 eV lower. Among the states within 0.1 eV of the edge, that vertical distance falls to zero.", "The remaining notes are on the crystal's structure and ground state.", "Its volume ends 6% smaller than in the measured structure from which it began. The calculation leaves out thermal and zero-point expansion."], "on_the_method": {"known_error": "We have no test on crystals of molecules or on bands as narrow as its electrons' and holes', whose masses depend strongly on the functional, and whose real carriers often hop as small polarons."}}, "run_times": {"this_property": ["r²SCAN+rVV10 single point with band energies, 6 runs (60 atoms, 18 k-points): from 12 s (bands at 1 k-point) to 2.6 min (bands at 320 k-points) on 16 vCPUs, summing to 7.4 min.", "BoltzTraP2, band interpolation and Boltzmann transport (60 atoms, 6 bands, 179 irreducible k-points): 3 s on 4 vCPUs (AMD EPYC).", "Together these used 2.0 vCPU-hours."]}}